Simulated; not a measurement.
{"formula": "BiHfIrO6", "space_group": "P-31c", "property": "Bader charges", "method": {"name": "r²SCAN, with Bader's analysis of the density", "program": "our DFT code", "known_error": "In our tests on over 100 crystals, our DFT code's and VASP's mean charges of an element differed by 0.01 e in the median, and by about 0.3 e at most, in perchlorates, where our DFT code's match a calculation with all the electrons."}, "notes": ["A Bader charge is not an oxidation state: in a salt it's usually smaller, and in an alloy it also counts how the atoms share the space.", "Our own script averages the atoms' charges, and gives any maximum of the density on a bond between two like atoms of a non-metal or metalloid to those atoms.", "Electrons between the atoms, as in an electride, count as an atom's unless the density has a maximum there.", "The values leave out spin–orbit coupling.", "The remaining notes are on the crystal's structure and ground state.", "Without a U, r²SCAN can turn an insulating oxide or halide with moments into a metal.", "The magnetic orders were compared without spin–orbit coupling, which is strong on Ir, and can change which is lowest.", "r²SCAN can give a metal moments that are too large, or that the real one lacks, and can choose the wrong order."], "caution": "The crystal's structure or ground state is in some doubt; see the notes after the results.", "structure": {"cell": {"a": 5.308, "c": 9.919}, "sites": [["Bi", "2b", 0, 0, 0], ["Hf", "2c", "1/3", "2/3", 0.25], ["Ir", "2d", "2/3", "1/3", 0.25], ["O", "12i", 0.0154, 0.3686, 0.639]], "relaxed_in": "r²SCAN", "starting_structure": "a calculated one from the Alexandria database"}, "values": {"mean_charges_e": {"Bi": 2.1, "Hf": 2.7, "Ir": 2.0, "O": -1.13}, "mean_basin_volumes_Å3": {"Bi": 17.7, "Hf": 10.0, "Ir": 11.5, "O": 13.6}}, "ground_state": {"method": "r²SCAN", "program": "our DFT code", "energy_above_hull_meV_per_atom": 107, "magnetic_order": "ferromagnetic"}, "notes_on_the_results": {"notes": ["The remaining notes are on the crystal's structure and ground state.", "The Ir ions lie on a symmetry axis and, by a rough count from the net moment, may have their d level partly filled. Uniform strains that split it led to no clearly lower state, but no run started from a Jahn–Teller distortion that alternates from ion to ion. So r²SCAN could have missed a gap that needs such a distortion, or an order of the orbitals or charges.", "Spin–orbit coupling takes the ground state's density of states at the Fermi level from 0.27 to 0.21 per eV per atom."]}, "run_times": {"this_property": ["Our DFT code, r²SCAN single point with Bader charges (18 atoms, 600 k-points, spin-polarised): 54 s on 16 vCPUs (AMD EPYC)."]}}